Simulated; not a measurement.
{"formula": "KCuNiSe3", "space_group": "P2_1/m", "property": "relaxed structure and formation energy", "method": {"name": "r²SCAN", "program": "dft", "known_error": "On magnetic metals in our tests, it missed measured formation enthalpies by 0.08 eV per atom and volumes by 2% on average. Its competing phases and elements may have used any of our builds. Put on one zero, their energies agreed within 0.13 meV per atom in nine of ten, but about one magnetic run in fifty ended in another state."}, "notes": ["A learned potential took the relaxation's first steps, and DFT finished it. No distortion of lower symmetry was looked for, except any that an order of spins or orbitals brings, so the crystal may be unstable against one.", "The hull is built from a list of measured and predicted phases of these elements, in the same method. Most of those were relaxed by a learned potential and then loosely by DFT, which in a few left the potential's cell as it was.", "In our tests the cohesive energies of 22 transition metals missed by 0.4 eV per atom on average, and a compound carries its elements' errors in proportion.", "The states at the Fermi level are averaged over about 0.1 eV.", "A label such as Se1 counts that element's sites, in the structure's order.", "Our list of phases has no other structure of this formula, so none was compared.", "Without a U, r²SCAN can turn an insulating sulfide or selenide with moments into a metal, as r²SCAN did GaV₄S₈ in our tests, though most such metals had no gap in HSE06 either."], "caution": "Some of these results are doubtful; see the notes after them.", "structure": {"cell": {"a": 8.282, "b": 3.726, "c": 9.237, "beta": 110.82}, "sites": [["K", "2e", 0.2758, 0.25, 0.233], ["Cu", "2e", 0.4332, 0.25, 0.9076], ["Ni", "2e", 0.8319, 0.25, 0.3567], ["Se", "2e", 0.3593, 0.25, 0.63], ["Se", "2e", 0.7429, 0.25, 0.071], ["Se", "2e", 0.9752, 0.25, 0.63]], "relaxed_in": "r²SCAN", "before_relaxation": {"source": "a calculated one from the Open Quantum Materials Database", "space_group": "P2_1/m", "cell": {"a": 7.988, "b": 3.763, "c": 9.596, "beta": 112.02}, "sites": [["K", "2e", 0.2485, 0.25, 0.213], ["Cu", "2e", 0.4332, 0.25, 0.9047], ["Ni", "2e", 0.8266, 0.25, 0.3545], ["Se", "2e", 0.3714, 0.25, 0.636], ["Se", "2e", 0.7548, 0.25, 0.078], ["Se", "2e", 0.9726, 0.25, 0.6216]]}}, "values": {"formation_energy_eV_per_atom": -0.55, "energy_above_hull_meV_per_atom": 58, "cohesive_energy_eV_per_atom": 3.38, "band_gap_eV": 0.0, "states_at_fermi_level_per_eV_per_atom": 0.36, "unenhanced_sommerfeld_coefficient_mJ_per_K2_per_mol_of_atoms": 0.84, "density_g_per_cm3": 4.96, "volume_Å3_per_atom": 22.21, "magnetic_order": "ferromagnetic", "kind_of_order_is_decided_in_this_method": false, "net_moment_μB_per_formula_unit": 0.23, "dimensions_of_bonding": 3, "is_polar": false, "nearest_neighbours_Å": {"Ni–Se": 2.38, "Cu–Se": 2.42, "K–Se": 3.33}, "neighbours": {"K": "8 Se (7 at 3.33 to 3.48 and 1 at 4.13 Å), 3 Cu (2 at 3.63 and 1 at 3.68 Å) and 2 K at 3.73 Å [1 more Se at 4.62 Å]", "Cu": "4 Se (3 at 2.42 and 1 at 2.47 Å) and 2 Cu at 2.50 Å [CuSe₄ tetrahedron, angles 99 to 118°]", "Ni": "6 Se at 2.38 to 2.48 Å [NiSe₆ octahedron, angles 81 to 100°]", "Se1": "1 Cu at 2.42 Å, 2 Ni at 2.48 Å and 3 K (2 at 3.39 and 1 at 3.48 Å)", "Se2": "3 Cu (2 at 2.42 and 1 at 2.47 Å), 1 Ni at 2.47 Å and 3 K (2 at 3.33 and 1 at 4.13 Å)", "Se3": "3 Ni (1 at 2.38 and 2 at 2.43 Å) and 2 K at 3.36 Å"}, "shortest_distances_of_other_pairs_Å": {"Cu–Ni": 3.23, "Ni–Ni": 3.61}, "lowest_mixture_of_other_formulas": [{"formula": "KCu2Se2", "space_group": "I4/mmm", "share_of_atoms": 0.417, "formation_energy_eV_per_atom": -0.648, "structure_is_from": "the Materials Project"}, {"formula": "Ni3Se4", "space_group": "Fd-3m", "share_of_atoms": 0.356, "formation_energy_eV_per_atom": -0.368, "structure_is_from": "the Materials Project"}, {"formula": "K2Se3", "space_group": "Cmc2_1", "share_of_atoms": 0.185, "formation_energy_eV_per_atom": -0.954, "structure_is_from": "the Materials Project"}, {"formula": "K2Ni3Se4", "space_group": "Fddd", "share_of_atoms": 0.042, "formation_energy_eV_per_atom": -0.746, "structure_is_from": "the Materials Project"}], "energy_above_that_mixture_meV_per_atom": 58}, "notes_on_the_results": {"notes": ["Through its 4 Se, Cu shares edges with 2 Cu and 2 Ni, and corners with 2 Cu (Cu–Se–Cu 101°) and 1 Ni. Through its 6 Se, Ni shares edges with 2 Cu and 4 Ni, and a corner with 1 Cu. That count leaves out K.", "The formation energy is relative to bcc K, fcc Cu, ferromagnetic fcc Ni and trigonal Se.", "The magnetic order is undecided, since the lowest states are too close to rank with confidence. DFT often gives a metal weak moments that the real one lacks, so this one's may not be real."]}, "run_times": {"relaxation_and_ground_state": ["The learned potential PET-OMat, first guess at the structure, which DFT may not use (12 atoms): 9 s on 4 vCPUs (Intel Xeon).", "r²SCAN single point, 2 runs (12 atoms): 20 s (36 k-points, spin-polarised) and 22 s (120 k-points, light settings) on 4 vCPUs (Intel Xeon).", "r²SCAN single point, 16 runs (spin-polarised): from 14 s (12 atoms, 120 k-points, light settings) to 3.9 min (48 atoms, 36 k-points, light settings) on 16 vCPUs, summing to 13 min.", "r²SCAN relaxation (12 atoms, 144 k-points, spin-polarised, 9 steps): 50 s on 16 vCPUs (Intel Xeon).", "r²SCAN single point with band energies (12 atoms, 336 k-points, bands at 251 k-points, spin-polarised): 80 s on 16 vCPUs (Intel Xeon).", "Together these used 4.2 vCPU-hours."]}}